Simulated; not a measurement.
{"molecule": "ZnMe(CH2SiMe3)", "what": "The cross section and rate for the ionisation of methyl(trimethylsilylmethyl)zinc by electrons, with its polarisability, in the gas", "formula": "C5H14SiZn", "ligands": {"Me": "methyl", "CH2SiMe3": "trimethylsilylmethyl"}, "about": "Each species is calculated as one molecule in vacuum, in its lowest form found. Molecules are chosen to fill series, and some have never been made.", "series": ["The ions of ZnMeX, in the gas"], "method": {"structure": "The lowest form found of the neutral, a singlet, from starts that the learned potential OrbMol-v2 proposed. It was relaxed in ωB97X-D3(BJ), in PySCF.", "cross_section": "The binary-encounter-Bethe (BEB) model of Kim and Rudd (Phys. Rev. A 50, 3954), a formula with no fitted constant, on the binding and kinetic energies of Hartree–Fock orbitals from PySCF 2.15.1. Those are in def2-TZVP. The level with the largest share (98%) of the orbital that ωB97X-D3(BJ)'s ion lacks is moved to ωB97M-V's vertical ionisation energy, as is any that lies above that, and the others keep Hartree–Fock's energies, which are often too deep. The rates depend strongly on those levels, so they're rougher than the peak. It's the total over all the ions that a collision gives, but leaves out excitation followed by autoionisation. Orbitals of like energies are listed together. Atoms beyond Ne have that basis uncontracted, and SBKJC core potentials, after Huo and Kim (Chem. Phys. Lett. 319, 576). Ionisation from those cores is left out.", "on_G₀W₀'s_levels": "The same sum, on ωB97X-D3(BJ)'s orbitals in that basis, with their binding energies from PySCF's G₀W₀ (density-fitted, by analytic continuation), and with no level moved. Each estimates a band of the photoelectron spectrum, without spin–orbit coupling, though beyond about 20 eV a real band often breaks up into satellites. Levels that DFT puts deeper than 40 eV only keep DFT's energies, and are marked so. A level's make-up is Löwdin's, in the free atoms' orbitals.", "dipole_and_polarisability": "ωB97M-V without its VV10 term, in PySCF, with all electrons in x2c-TZVPPall and diffuse functions. The polarisability is the electronic part alone, from the dipole in small static fields."}, "checks_against_measurements": ["On 13 measured peak cross sections of main-group molecules (etchants, CO2 and halides of Si, Ga, Ge and Sn), BEB on Hartree–Fock's levels is off by a mean of 1.54 Å² (20.6%), and it misses the limits that were set beforehand (20% in values, 50% in their differences, and 85% of those with the right sign). Its mean signed error is -9.8%, and its largest is 3.71 Å². Its differences between related molecules are 38% off, and 10 of the 11 that are clearly not zero have the right sign. On those 13, BEB on G₀W₀'s levels is off by 22.7%, and misses the limits too. On 7 more (alcohols, oxides of nitrogen and C2H2), which are too few to judge, the two are off by 12.5% and 20.6%, or 16.1% and 19.5% with a rough value for SiMe4.", "The rates, and the cross sections away from the peak, aren't checked.", "On 240 measured photoelectron bands up to 20 eV, of 50 small closed-shell molecules with no metal (matched in order), G₀W₀ is off by a mean of 0.24 eV (1.6%) and at most 1.0 eV, which passes the limit of 3% that was set beforehand. On 58 measured first bands of closed shells, many with heavy atoms, G₀W₀ is off by a mean of 0.15 eV (1.3%) and at most 0.5 eV, which passes the limit of 3% that was set beforehand. Radicals' aren't checked.", "On 16 measured polarisabilities (of hydrides, halides, three metallocenes and OsO4), ωB97M-V is off by a mean of 0.31 Å³ (3.6%), which passes the limit of 6% that was set beforehand, as do its trends. It had no case like this one, so this counts as unchecked."], "vertical_ionisation_energy_eV": {"ωB97M-V": 8.99, "PBE0-D3(BJ)": 8.67, "r²SCAN-D4": 8.51, "B2GP-PLYP-D3(BJ)": 8.88}, "Hartree–Fock_orbitals_[binding_eV,kinetic_eV,electrons]": [[9.6, 30.9, 2, "moved to the ionisation energy"], [11.3, 30.3, 4], [11.5, 28.9, 2], [12.3, 32.0, 2], [14.1, 29.5, 4], [14.2, 26.4, 4], [14.6, 25.4, 4], [15.2, 23.7, 6], [16.7, 22.9, 2], [20.6, 262.3, 2], [21.2, 298.9, 8], [24.1, 34.9, 2], [24.7, 49.9, 2], [24.9, 32.9, 4], [26.3, 28.0, 2], [105.7, 151.2, 6], [158.0, 79.2, 2], [304.5, 435.9, 10]], "BEB_cross_section_Å²": {"10 eV": 0.177, "12 eV": 0.723, "15 eV": 2.56, "20 eV": 7.37, "30 eV": 14.1, "50 eV": 19.4, "70 eV": 20.5, "100 eV": 19.9, "200 eV": 15.8, "500 eV": 9.44, "1000 eV": 5.81}, "its_peak": {"eV": 72, "Å²": 20.5}, "BEB_rate_coefficient_for_Maxwellian_electrons_m³_per_s": {"kT = 2 eV": {"value": 4.7e-16, "with_the_methods'_highest_and_lowest_ionisation_energies": [4.7e-16, 5.6e-16]}, "kT = 3 eV": {"value": 3.9e-15, "with_the_methods'_highest_and_lowest_ionisation_energies": [3.9e-15, 4.2e-15]}, "kT = 5 eV": {"value": 2.6e-14, "with_the_methods'_highest_and_lowest_ionisation_energies": [2.6e-14, 2.7e-14]}, "kT = 10 eV": {"value": 1.4e-13, "with_the_methods'_highest_and_lowest_ionisation_energies": [1.4e-13, 1.4e-13]}}, "on_G₀W₀'s_levels": {"G₀W₀_levels_[binding_eV,kinetic_eV,electrons,make-up]": [[9.1, 32.2, 2, "88% C 2p"], [10.7, 31.5, 6, "68% C 2p"], [11.6, 42.4, 2, "57% C 2p"], [13.2, 42.3, 2, "55% C 2p, 39% H 1s"], [13.4, 36.9, 2, "56% C 2p, 38% H 1s"], [13.5, 28.8, 4, "58% C 2p, 40% H 1s"], [13.8, 26.8, 4, "60% C 2p, 36% H 1s"], [14.3, 25.8, 6, "58% C 2p, 32% H 1s"], [15.3, 46.3, 2, "54% C 2p"], [16.5, 268.1, 6, "88% Zn 3d"], [16.6, 303.8, 4, "100% Zn 3d"], [21.0, 34.9, 2, "54% C 2s, 33% H 1s"], [21.6, 39.6, 2, "52% C 2s, 37% H 1s"], [21.9, 33.7, 4, "51% C 2s, 38% H 1s"], [22.9, 27.5, 2, "48% C 2s, 31% H 1s"], [90.1, 150.6, 6, "100% Zn 3p", "DFT's"], [137.4, 78.8, 2, "99% Zn 3s", "DFT's"], [278.7, 435.5, 10, "99% C 1s", "DFT's"]], "BEB_cross_section_Å²": {"10 eV": 0.144, "12 eV": 0.972, "15 eV": 3.36, "20 eV": 8.59, "30 eV": 15.9, "50 eV": 21.5, "70 eV": 22.5, "100 eV": 21.8, "200 eV": 17.4, "500 eV": 10.5, "1000 eV": 6.45}, "its_peak": {"eV": 72, "Å²": 22.5}, "BEB_rate_coefficient_for_Maxwellian_electrons_m³_per_s": {"kT = 2 eV": 5.7e-16, "kT = 3 eV": 4.7e-15, "kT = 5 eV": 3.1e-14, "kT = 10 eV": 1.6e-13}, "agreement": "Its first level, at 9.12 eV, is 1% above ωB97M-V's vertical ionisation energy. Its peak is 10% above that on Hartree–Fock's levels, and its rate at kT = 3 eV is 21% above theirs."}, "in_ωB97M-V": {"dipole_moment_D": 0.36, "mean_polarisability_Å³": 17.1}, "atoms_in_ωB97X-D3(BJ)_Å": "Zn 0.000 0.000 0.000; C -0.161 0.249 1.921; H -1.051 -0.266 2.322; H -0.250 1.317 2.182; H 0.719 -0.150 2.452; C 3.132 0.579 -1.644; Si 1.971 -0.766 -2.259; C 2.282 -1.043 -4.089; C 2.352 -2.356 -1.332; C 0.216 -0.262 -1.910; H 4.184 0.328 -1.857; H 2.912 1.544 -2.129; H 3.041 0.724 -0.554; H 1.626 -1.837 -4.483; H 3.325 -1.341 -4.281; H 2.080 -0.126 -4.666; H 3.378 -2.703 -1.535; H 1.661 -3.162 -1.628; H 2.260 -2.221 -0.241; H -0.483 -1.040 -2.264; H -0.028 0.672 -2.447", "run_times": ["ωB97X-D3(BJ) relaxations of a neutral species, with its vibrations, and its single points in four functionals and with spin–orbit coupling, and its ions at that structure, its Hartree–Fock orbitals and its dipole in small fields, in PySCF (21 atoms): 665 s on 8 vCPUs (AMD EPYC).", "ωB97X-D3(BJ) single points of a neutral and its cation, with the neutral's Hartree–Fock orbitals and G0W0 levels, in PySCF (21 atoms): 193 s on 8 vCPUs (AMD EPYC)."]}